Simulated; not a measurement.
{"material": "amorphous Sc₂O₃", "defect": "H in place of O", "method": "These results are calculated by density functional theory, in the hybrid HSE06 unless a key names another functional. The film is modelled by 6 periodic cells, with no surface, which were chosen from 11 for a low energy and a wide gap. First the learned potential PET-MAD-S 1.6 quenched them from the melt at about 300 K/ps, with springs to keep hot anions from pairing. r²SCAN then aged each by keeping whichever of over 100 local disturbances lowered it, and r²SCAN+rVV10 relaxed it to zero stress. Plain r²SCAN then relaxed its atoms once more. Each site is a random O atom of a cell. The film only relaxes about the defect, and isn't melted or annealed with it, so an impurity that was there during growth may be bonded otherwise. Our plane-wave PAW DFT code relaxed each charge at fixed volume and spin, first in r²SCAN (500 eV) from distorted starts and from the neighbouring charges' structures, and then in HSE06 (450 eV) from the best of those, at Γ. Spin–orbit coupling and zero-point motion are left out. Charged cells have Kumagai and Oba's correction, and vertical levels that of Gake et al., both in our own code, with the film's dielectric constants from perturbation theory in r²SCAN, at Γ in one to three of its cells.", "known_error": "In our tests, mostly on vacancies, H and main-group guests in oxides and nitrides, a site's thermodynamic level in HSE06 moved by 0.05 eV in VASP at the same structures (root mean square), by 0.2 in a cell four times as large, and by 0.2 with 60% more starts, which moved a mean of six sites by 0.1. Most hardly moved, and a few by 1 eV or more. Those starts moved HSE06's vertical levels by 0.4 eV, and formation energies in both HSE06 and r²SCAN by 0.2, apart from two sites in Si₃N₄. Where we compared them, HSE06's gaps of such cells lay from about 1.5 eV under measured ones (SiO₂ and AlN) to about 1 over (Nb₂O₅), so whether a level near an edge is in a real film's gap isn't settled.", "check_against_measurements": "In HSE06, eleven vertical levels in amorphous oxides were 0.9 eV from measured absorption, photoemission and detrapping energies (root mean square), which misses our bar of 0.6, though an absorption also has the attraction that these leave out. The error in a change was 1.2 eV, against 2.1 for predicting none. HSE06's thermodynamic levels in two silicate glasses failed against redox potentials in melts: under 80% of pairs were in order, and changes were worse than predicting none. A melt compensates each charge and these cells don't, and the errors follow the defect's charge, by about 1 eV for each unit.", "definitions": "A level is the Fermi level at which two relaxed charges are equal in energy, whatever barrier lies between them. A vertical level keeps the atoms of its first charge, and has no attraction between electron and hole. Each method's edges are its own highest filled and lowest empty levels of the same cell with nothing added. They can be tail states, and they and the film's own traps can lie on the miscoordinated atoms that a fast quench leaves. U is the level at which a charge gains an electron less that at which it loses one. It is given only at sites where every carrier is on or beside the defect, so its mean needn't be the difference of the mean levels. A carrier counts as spread if under about half of it lies in a sphere of 15 atoms' volume. So small a cell can't hold a shallow, hydrogen-like state. A state with no unpaired electron is spin-restricted. Each method has its own state of each charge, which is the lowest that it found, except that one with a spread carrier has to be 0.7 eV lower to count, and one with a carrier trapped elsewhere 0.5 eV. Charges that weren't tried can be lower, as the film itself can trap further carriers. A bond is any contact within 0.45 Å of the covalent radii's sum that no third atom bridges at over 80°. Formation energies have the Fermi level at the method's own valence edge, and exchange atoms with H₂ molecules and O₂ molecules. They leave out what the glass itself gained, where undoing the defect shows a gain. An atom's spin or share is that in its Voronoi cell.", "charges_tried": ["+1", "0", "−1"], "site": "5 of 6", "place_angstrom": [3.35, 1.62, 3.09], "bonds_of_the_O_that_was_there_in_r2scan": "Sc at 2.06, Sc at 2.08, Sc at 2.09, Sc at 2.10 Å", "the_host_cells_atoms_by_number_of_bonds_in_r2scan": {"O": {"3": 8, "4": 53, "5": 2}, "Sc": {"5": 11, "6": 26, "7": 5}}, "structure_before_relaxing_made_from_the_r2scan_host": {"lattice_angstrom": [[10.518, -0.123, 0.108], [-0.118, 10.982, 0.083], [0.105, 0.084, 10.846]], "positions_angstrom": {"O1": [6.5, -0.03, 3.46], "O2": [6.84, 2.67, 5.05], "O3": [3.23, 4.29, 2.77], "O4": [3.95, -0.95, 3.33], "O5": [5.04, 7.86, 0.3], "O6": [5.99, 0.11, 6.39], "O7": [1.18, 1.28, 5.27], "O8": [9.23, 2.09, 10.16], "O9": [8.89, 8.97, 6.63], "O10": [5.4, 5.91, -1.46], "O11": [10.9, 10.58, 10.19], "O12": [6.25, -0.32, 0.74], "O13": [9.0, -0.37, 1.39], "O14": [6.27, 8.39, 5.98], "O15": [8.16, 3.49, 7.5], "O16": [5.26, 9.25, 8.31], "O17": [3.16, 1.71, 8.37], "O18": [5.86, 2.42, 2.44], "O19": [6.55, 3.13, 10.33], "O20": [8.63, 0.66, 7.03], "O21": [10.67, 5.75, 2.15], "O22": [0.53, 10.8, 7.45], "O23": [5.48, 3.18, 7.77], "O24": [0.5, 2.74, 8.07], "O25": [7.52, 6.22, 3.82], "O26": [0.6, 2.98, 2.21], "O27": [2.74, 4.35, 7.74], "O28": [1.46, 2.12, 10.8], "O29": [7.48, 7.95, 8.78], "O30": [11.72, 0.1, 1.99], "O31": [9.42, 0.78, 4.06], "O32": [5.35, 4.83, 4.64], "O33": [3.49, 9.95, 0.95], "O34": [5.79, 8.33, 3.07], "O35": [3.02, 10.1, 9.26], "O36": [5.55, 5.5, 1.45], "O37": [8.7, 8.67, 3.5], "O38": [9.23, 3.96, 4.58], "O39": [8.34, 5.58, 9.3], "O40": [8.46, 2.61, 1.83], "O41": [0.13, 5.57, 7.64], "O42": [3.38, 10.1, 5.92], "O43": [1.27, 3.91, 5.24], "O44": [11.55, 6.57, 4.77], "O45": [8.19, 5.34, 1.13], "O46": [3.52, 7.18, 3.81], "O47": [-0.1, 8.02, 9.47], "O48": [8.73, 6.26, 6.18], "O49": [6.28, 5.56, 6.9], "O50": [2.6, 6.85, 1.38], "O51": [7.87, 8.06, 0.92], "O52": [2.52, 6.78, 9.68], "O53": [5.7, 11.73, 9.17], "O54": [8.25, 10.55, 9.48], "O55": [1.39, 8.05, 7.1], "O56": [3.48, 4.03, 10.62], "O57": [3.83, 2.79, 5.69], "O58": [3.76, 6.68, 6.73], "O59": [0.93, 9.63, 4.45], "O60": [-0.04, 8.36, 1.3], "O61": [3.76, 12.43, 0.53], "O62": [0.44, 4.79, 10.35], "Sc63": [4.93, 9.73, 10.27], "Sc64": [2.27, 8.16, 5.33], "Sc65": [4.77, 0.51, 2.03], "Sc66": [1.0, 6.9, 11.03], "Sc67": [4.08, 6.03, 10.86], "Sc68": [-0.15, 9.83, 2.69], "Sc69": [2.46, 0.13, 4.19], "Sc70": [1.27, 9.39, 8.56], "Sc71": [10.0, 0.84, 8.66], "Sc72": [1.88, 3.52, 9.44], "Sc73": [7.03, 6.83, 10.56], "Sc74": [2.06, 2.59, 6.62], "Sc75": [2.07, 5.88, 3.12], "Sc76": [4.53, 3.13, 3.89], "Sc77": [4.14, 10.96, 7.67], "Sc78": [3.9, 8.4, 2.1], "Sc79": [8.91, 6.89, 2.31], "Sc80": [9.2, 7.08, 8.05], "Sc81": [5.51, 6.31, 3.33], "Sc82": [9.27, 9.21, -0.13], "Sc83": [2.1, 6.3, 7.84], "Sc84": [7.44, 4.71, 5.33], "Sc85": [7.19, 9.55, 2.24], "Sc86": [7.39, 1.07, 10.39], "Sc87": [6.74, 4.52, 8.58], "Sc88": [9.63, 4.0, 8.81], "Sc89": [10.09, -0.31, 5.8], "Sc90": [7.99, 7.82, 5.19], "Sc91": [4.67, 2.43, 9.55], "Sc92": [5.48, 7.33, 7.62], "Sc93": [4.44, 4.57, 6.56], "Sc94": [2.24, 11.23, 10.89], "Sc95": [7.3, 9.84, 7.71], "Sc96": [10.63, 2.53, 4.25], "Sc97": [6.94, 1.9, 6.86], "Sc98": [2.62, 2.8, 1.51], "Sc99": [7.62, 1.66, 3.51], "Sc100": [6.74, 3.82, 1.28], "Sc101": [9.84, 4.16, 1.33], "Sc102": [5.27, 9.84, 4.9], "Sc103": [-0.06, 5.33, 5.59], "Sc104": [-0.33, 1.41, 0.99], "H105": [3.35, 1.62, 3.09]}}, "gap_in_hse06_ev": 5.32, "gap_in_r2scan_ev": 4.04, "levels": [{"charges": "+1/0", "above_valence_edge_in_hse06_ev": 4.69, "below_conduction_edge_in_hse06_ev": 0.63, "above_valence_edge_in_r2scan_ev": 3.86, "notes_on_hse06": ["Here the spin changes on the atoms beside the H, and hardly on the H itself."]}, {"charges": "0/−1", "above_valence_edge_in_hse06_ev": 4.95, "below_conduction_edge_in_hse06_ev": 0.37, "above_valence_edge_in_r2scan_ev": 4.09, "notes_on_hse06": ["Here the spin changes on the atoms beside the H, and hardly on the H itself."]}], "vertical_levels": [{"from_charge": "0", "to_charge": "+1", "above_valence_edge_in_hse06_ev": 3.65, "below_conduction_edge_in_hse06_ev": 1.67}, {"from_charge": "−1", "to_charge": "0", "above_valence_edge_in_hse06_ev": 4.11, "below_conduction_edge_in_hse06_ev": 1.21}], "u_by_charge_in_hse06_ev": {"0": 0.25}, "states_in_hse06": [{"charge": "+1", "unpaired_electrons": 0, "lowest_of_the_charges_tried_at_fermi_levels": "below 4.69 eV", "formation_energy_in_hse06_ev": 1.16, "formation_energy_in_r2scan_ev": 2.06, "correction_included_in_hse06_ev": 0.02, "bonds_of_the_added_H": "Sc at 2.11, Sc at 2.11, Sc at 2.14, Sc at 2.17 Å", "unpaired_electrons_tried_in_either_method": [0], "starts": {"HSE06": 1, "r²SCAN": 7}, "largest_force_ev_per_angstrom": 0.023, "relaxed_positions_of_atoms_that_moved_over_0.15_angstrom": {"O3": [3.08, 4.14, 2.8], "O4": [3.96, -0.78, 3.37], "O18": [5.7, 2.39, 2.51], "O32": [5.13, 4.76, 4.71], "O36": [5.42, 5.45, 1.61], "O57": [3.65, 1.93, 5.4], "O58": [3.84, 6.69, 6.88], "Sc69": [2.62, 0.26, 4.51], "Sc93": [4.5, 4.77, 6.63], "Sc98": [2.55, 2.84, 1.37], "H105": [3.24, 1.61, 2.94]}}, {"charge": "0", "unpaired_electrons": 1, "carriers": "on or beside the defect", "lowest_of_the_charges_tried_at_fermi_levels": "above 4.69 eV and below 4.95 eV", "formation_energy_in_hse06_ev": 5.85, "formation_energy_in_r2scan_ev": 5.92, "bonds_of_the_added_H": "Sc at 2.10, Sc at 2.11, Sc at 2.12, Sc at 2.13 Å", "atoms_with_most_spin": [{"atom": "Sc65", "spin": 0.16, "from_the_added_atom_angstrom": 2.1, "bonds": "O at 2.06, O at 2.11, H at 2.11, O at 2.12, O at 2.17, O at 2.31, O at 2.33 Å"}, {"atom": "Sc76", "spin": 0.14, "from_the_added_atom_angstrom": 2.1, "bonds": "O at 1.94, O at 2.03, O at 2.08, O at 2.09, H at 2.12, O at 2.56 Å"}, {"atom": "Sc69", "spin": 0.13, "from_the_added_atom_angstrom": 2.1, "bonds": "O at 2.01, O at 2.02, O at 2.05, H at 2.10, O at 2.15, O at 2.70 Å"}, {"atom": "H105", "spin": 0.13}], "unpaired_electrons_tried_in_either_method": [1], "starts": {"HSE06": 1, "r²SCAN": 12}, "largest_force_ev_per_angstrom": 0.028, "relaxed_positions_of_atoms_that_moved_over_0.15_angstrom": {"O3": [3.17, 4.17, 2.85]}}, {"charge": "−1", "unpaired_electrons": 0, "carriers": "on or beside the defect", "lowest_of_the_charges_tried_at_fermi_levels": "above 4.95 eV", "formation_energy_in_hse06_ev": 10.8, "formation_energy_in_r2scan_ev": 10.01, "correction_included_in_hse06_ev": 0.13, "bonds_of_the_added_H": "Sc at 2.06, Sc at 2.08, Sc at 2.09, Sc at 2.10 Å", "other_minima": [{"uncorrected_energy_over_this_in_hse06_ev": 0.05, "unpaired_electrons": 2, "carriers": "some trapped elsewhere in the film"}], "unpaired_electrons_tried_in_either_method": [0, 2], "starts": {"HSE06": 2, "r²SCAN": 14}, "largest_force_ev_per_angstrom": 0.03, "relaxed_positions_of_atoms_that_moved_over_0.15_angstrom": {"O1": [6.64, -0.15, 3.47], "O3": [3.19, 4.14, 2.86], "O4": [3.84, -1.09, 3.36], "O34": [5.79, 8.24, 2.95], "Sc69": [2.59, 0.19, 4.33], "Sc76": [4.58, 2.96, 3.97], "Sc102": [5.22, 10.06, 4.93]}}]}